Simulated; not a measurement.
{"formula": "MnTiO3", "space_group": "R-3", "property": "electric field gradients and quadrupole couplings", "method": {"name": "r²SCAN+U (U = 1.7 eV on Mn and 1.4 eV on Ti)", "program": "dft", "known_error": "In our tests on 74 crystals, none a known magnet or with a U, 83 quadrupole couplings lay typically 10% from the measured ones, but small ones can be far off, and in four salts with nearly degenerate d orbitals Fe's Mössbauer splittings were mostly 1.6 to 3 times too large."}, "notes": ["The gradients are for atoms at rest. Vzz is the tensor's principal value of largest size. A coupling is the size of eQVzz/h, for the isotope's tabulated quadrupole moment Q (Stone, IAEA, INDC(NDS)-0833, 2021).", "The gradients are those of the magnetic state, whose order, uneven filling of the orbitals or slight distortion can give a site a gradient or an asymmetry that the structure's symmetry forbids. Where it makes a site's atoms differ, the largest is given. An NQR line leaves out the hyperfine field of that order, which would split it.", "The remaining notes are on the crystal's structure and ground state.", "In our tests on oxides of divalent Mn or Ni, the gap in r²SCAN with a U was mostly too narrow, by up to 1.8 eV.", "r²SCAN+U can choose the wrong magnetic order, or give one to a crystal that really has none."], "structure": {"cell": {"a": 5.143, "c": 14.29}, "sites": [["Mn", "6c", 0, 0, 0.1408], ["Ti", "6c", 0, 0, 0.3525], ["O", "18f", 0.015, 0.3775, 0.9227]], "relaxed_in": "r²SCAN+U (U = 1.7 eV on Mn and 1.4 eV on Ti)", "starting_structure": "a measured one from the Crystallography Open Database"}, "values": {"sites": {"Mn": {"Vzz_1e21_V_per_m2": 1.06, "asymmetry": 0.0, "Vzz_axis": "along c", "isotope": "55Mn", "quadrupole_coupling_size_MHz": 8.42, "highest_NQR_line_MHz": 2.53}, "Ti": {"Vzz_1e21_V_per_m2": 2.58, "asymmetry": 0.0, "isotope": "49Ti", "quadrupole_coupling_size_MHz": 15.4, "highest_NQR_line_MHz": 3.31}, "O": {"Vzz_1e21_V_per_m2": -2.1, "asymmetry": 0.72, "isotope": "17O", "quadrupole_coupling_size_MHz": 1.3, "highest_NQR_line_MHz": 0.361}}}, "ground_state": {"method": "r²SCAN+U", "program": "dft", "energy_above_hull_meV_per_atom": 0, "magnetic_order": "antiferromagnetic"}, "notes_on_the_results": {"notes": ["By Löwdin's projections, Mn's d orbitals hold 5.21 electrons, and dxy + dx²−y² − (dxz + dyz)/2 − dz² is 0.00, with z along the axis of Vzz. These counts move charge from anions to cations, so they compare only between sites with like neighbours, and to about 0.03 electron. A positive imbalance makes Vzz more positive, but uneven p orbitals, which aren't counted, often outweigh it."]}, "run_times": {"this_property": ["r²SCAN+U single point with electric field gradients (10 atoms, 7×7×7 k-mesh, spin-polarised): 22 s on 4 vCPUs (AMD EPYC).", "r²SCAN+U single point (10 atoms, 7×7×7 k-mesh, spin-polarised): 55 s on 4 vCPUs (Intel Xeon).", "Together these used 5.1 vCPU-minutes."]}}